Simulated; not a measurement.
{"formula": "ZnMnGe2O6", "space_group": "P2_1/c", "property": "refractive index and optical absorption", "method": {"name": "r²SCAN+U by independent particles, moved to HSE06's gap, without excitons, local fields, phonons or spin–orbit coupling", "program": "dft", "known_error": "We have no test on magnets, and in our tests on 54 other crystals with direct gaps over 1.2 eV, it missed the refractive index measured below the gap by 3% on average."}, "notes": ["In a magnet one shift for all transitions is crude, and those within an ion's own shell, which colour many such crystals, are missing.", "The onsets share the error of HSE06's gap. In our tests on eight chalcogenides of divalent manganese, HSE06 missed the measured gap by 0.3 eV on average, and was about 1 eV too narrow in the one oxide.", "The remaining notes are on the crystal's structure and ground state.", "In our tests on oxides of divalent Mn or Ni, the gap in r²SCAN with a U was mostly too narrow, by up to 1.8 eV.", "r²SCAN+U can choose the wrong magnetic order, or give one to a crystal that really has none."], "structure": {"cell": {"a": 9.685, "b": 9.398, "c": 5.49, "beta": 102.55}, "sites": [["Zn", "4e", 0.2474, -0.0061, 0.4672], ["Mn", "4e", 0.2464, 0.6502, 0.472], ["Ge", "4e", 0.0594, 0.166, 0.8067], ["Ge", "4e", 0.4498, 0.1612, 0.2588], ["O", "4e", 0.1091, 0.187, 0.1381], ["O", "4e", 0.1261, 0.6625, 0.7622], ["O", "4e", 0.1436, 0.0163, 0.7284], ["O", "4e", 0.3662, 0.6653, 0.1861], ["O", "4e", 0.3724, 0.5057, 0.7268], ["O", "4e", 0.3787, 0.2228, 0.5112]], "relaxed_in": "r²SCAN+U (U = 1.7 eV on Mn)", "starting_structure": "a calculated one from the Materials Project"}, "values": {"refractive_index_at_long_wavelengths": 1.82, "electronic_permittivity": 3.33, "refractive_index_at_589_nm": 1.86, "refractive_index_at_589_nm_by_polarisation": {"at 43° from c": 1.84, "along b": 1.86, "at 30° from a": 1.87}, "birefringence_at_long_wavelengths": 0.031, "birefringence_at_589_nm": 0.031, "abbe_number": 33, "onset_of_direct_absorption_at_1_per_μm_eV": 3.67, "onset_above_band_gap_eV": 0.93, "onset_of_direct_absorption_at_10_per_μm_eV": 5.08, "direct_absorption_at_589_nm_per_μm": 0, "efficiency_of_an_ideal_solar_cell_0.5_μm_thick_by_direct_absorption_percent": 1.4}, "ground_state": {"method": "r²SCAN+U", "program": "dft", "energy_above_hull_meV_per_atom": 22, "magnetic_order": "antiferromagnetic"}, "notes_on_the_results": {"notes": ["Every transition is moved up by 1.01 eV, which makes the least direct gap 2.78 eV, as in HSE06. The band gap in HSE06 is 2.74 eV, and without phonons nothing is absorbed between the two.", "The transition across r²SCAN+U's least direct gap, at Γ, is forbidden or nearly so: its Kane energy 2|p|²/m is under 0.01 eV. The first transition at that point whose mean Kane energy is 1 eV or more lies 1.87 eV higher.", "Direct absorption that is under 1 per μm, but can still matter in a thick piece, begins at the least direct gap of 2.78 eV.", "Some polarisation reaches 1 per μm at 3.57 eV, and at 4.01 eV all of them do, a spread of 0.44 eV. The first polarisation lies along b and the last at 9° from a, 90° apart.", "Sunlight (AM1.5G) offers 3.6 mA/cm² above the band gap of 2.74 eV, of which a film 500 nm thick on a mirror, with no reflection at its front, absorbs 0.6. With only the radiative loss of a perfect absorber with that gap, a film's efficiency would be 1.4%."]}, "run_times": {"this_property": ["HSE06 single point with band energies (40 atoms, 16 k-points, bands at 5 k-points, spin-polarised): 86 s on 32 vCPUs (AMD EPYC).", "r²SCAN+U single point with independent-particle optics (40 atoms, 84 k-points, 312 bands, k·p interpolation between the k-points, spin-polarised): 3.5 min on 16 vCPUs (AMD EPYC).", "r²SCAN+U single point with independent-particle optics (40 atoms, 84 k-points, 1 k-point for the optics, 75 empty bands, spin-polarised): 4.1 min on 16 vCPUs (Intel Xeon).", "Together these used 2.8 vCPU-hours."]}}